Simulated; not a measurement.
{"formula": "Sr2Ga2O5", "space_group": "Pbca", "property": "spin–orbit splittings at the band edges", "method": {"name": "r²SCAN with spin–orbit coupling", "program": "dft", "known_error": "In our tests on 11 semiconductors with no atom heavier than tellurium, r²SCAN's split-off energies were typically 5% under the measured ones (in Carrier and Wei, arXiv:cond-mat/0403409), while its gaps are usually too narrow, and its spin splittings have had only one test against measurement (Sakano et al., arXiv:1205.3005)."}, "notes": ["The bands, and so the gap, were made self-consistent with spin–orbit coupling, with no atom moved.", "The crystal has an inversion, which with time reversal keeps every level twofold, so no band's spins are split.", "The remaining notes are on the crystal's structure and ground state.", "The measured crystal that matches it was made under high pressure, and may be only metastable at normal pressure.", "The gap in r²SCAN is typically 20 to 30% too narrow, by our tests."], "values": {"r²SCAN_gap_without_the_coupling_eV": 3.75, "r²SCAN_gap_with_the_coupling_eV": 3.75, "valence_top_at": "Γ", "conduction_bottom_at": "Γ", "valence_spin_splitting_meV": 0, "valence_spin_splitting_coefficient_α_eV_Å": 0, "conduction_spin_splitting_meV": 0, "conduction_spin_splitting_coefficient_α_eV_Å": 0}, "structure": {"cell": {"a": 9.647, "b": 10.71, "c": 9.982}, "sites": [["Sr", "8c", 0.0061, 0.2489, 0.0056], ["Sr", "8c", 0.2487, 0.2275, 0.2458], ["Ga", "8c", 0.0378, 0.0303, 0.7361], ["Ga", "8c", 0.2329, 0.5046, 0.9659], ["O", "8c", 0.0106, 0.6925, 0.7334], ["O", "8c", 0.0903, 0.0617, 0.3588], ["O", "8c", 0.1086, 0.5606, 0.3808], ["O", "8c", 0.1927, 0.068, 0.628], ["O", "8c", 0.2434, 0.6742, 0.9869]], "relaxed_in": "r²SCAN", "starting_structure": "a measured one from the Crystallography Open Database"}, "ground_state": {"method": "r²SCAN", "program": "dft", "energy_above_hull_meV_per_atom": 0, "magnetic_order": "none"}, "notes_on_the_results": {"notes": ["Without the coupling, neither edge is a threefold level that lies clear of the other bands, so no split-off energy is given."]}, "run_times": {"this_property": ["r²SCAN+SOC single point with band energies (72 atoms, 3×3×3 k-mesh, with a search for the band edges over many further k-points): 2.7 min on 16 vCPUs (AMD EPYC)."]}}